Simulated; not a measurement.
{"material": "amorphous SiO₂/largely crystalline HfO₂ with an oxide layer of 50% Sc and 50% Zr", "family": "dipole layers between amorphous silica and largely crystalline hafnia", "design": {"dopant": "Sc", "codopant": "Zr", "share": 50}, "added_cations_1e14_per_cm2": {"Sc": 3.63, "Zr": 3.63}, "method": "Learned potentials made this structure. NEP89 quenched the two films, and PET-MAD relaxed them, and then, with every mass set to 25 u, melted the middle of the stack at 5000 K, held it at 3200 K for 4.5 ps, cooled it to 1400 K in 9 ps and then to 100 K, and relaxed it. r²SCAN at 500 eV (PAW, Γ point, dipole correction) then relaxed it for up to 12 steps, towards 0.12 eV/Å. Atoms tagged 0 stayed where the potentials put them, and those tagged 2 moved as one body. The undoped stacks' and crystalline oxides' values were calculated beforehand in the DFT code, with the same PAW files. A threshold shift is the vacuum step of a blank, which is the same stack with a layer of HfO₂, less this stack's.", "check_against_measurements": "This method missed its check: for six elements, differences between mean shifts were 0.32 V off, where 0.25 was allowed and predicting no change gives 0.44. That supports a large change's direction, and not its size. The other quantities are unchecked. Measured with Sc alone, in other stacks: −0.05 V for a whole film of its oxide, with fixed charge taken out (Adachi et al., ECS Transactions 11(4), 157, 2007). No measured shift was compared for Zr.", "limits": "There is no silicon channel, gate metal or fixed charge, and the layer was put at the interface by hand. The potentials have no explicit long-range electrostatics. PET-MAD's energies favour large dipoles more than r²SCAN's do, so it probably exaggerates differences between layers. The slab's free faces can set its gap. The melt's height is fixed by an assumed volume for each oxide, which the added thickness mostly repeats.", "note": "This is one small glass. Its step scatters from glass to glass by 0.6 to 1.2 V, depending on the layer, so only the mean of many is a prediction. A state's shares are as the DFT code divides it among the atoms, and another division would give other shares.", "zero_of_the_shifts": "The blank only adds HfO₂ to HfO₂, which should shift nothing, yet its vacuum step lies 0.26 ± 0.05 V from that of the stack with no layer, for an unknown cause. So the zero of these shifts is unsure by about that much, and those from the blank were mostly more negative than the measured ones. This layer's mean shift is negative from the blank and positive from the stack with no layer, so the calculation doesn't show which way it moves a threshold.", "threshold_shift_of_all_cells_V": {"mean": -0.01, "standard_error": 0.059, "cells": 127, "mean_from_the_stack_with_no_layer": 0.251}, "r2SCAN": {"vacuum_step_hafnia_less_silica_eV": -1.213, "slab_gap_eV": 4.161, "highest_filled_state_shares": {"O": 0.94, "Si": 0.0, "Hf": 0.03, "Sc": 0.02, "Zr": 0.01}, "lowest_empty_state_shares": {"O": 0.39, "Si": 0.02, "Hf": 0.2, "Sc": 0.03, "Zr": 0.37}, "threshold_shift_V": -0.476, "largest_force_left_eV_per_angstrom": 0.148, "dopants": {"Sc": {"effective_coordination_number": 4.87, "oxygen_bond_angstrom": 2.06, "share_of_its_oxygens_on_Si": 0.16, "share_of_its_oxygens_on_Hf": 0.79}, "Zr": {"effective_coordination_number": 5.34, "oxygen_bond_angstrom": 2.071, "share_of_its_oxygens_on_Si": 0.33, "share_of_its_oxygens_on_Hf": 0.72}}, "Si_O_Si_bridges": 42, "oxygens_on_one_Si": 12, "O_O_bonds": 0}, "structure_from_the_learned_potentials": {"cell_angstrom": [10.5, 10.5, 29.0], "elements": "O O O O O O O O O Si O O Si Si O Si Si Si O O O O O O O Si O O O O O Si O O O O O O O O O O Si Si Si O Si O O O Si O O O Si Si O O Si Si Si O Si O Si Si O O Si O Si Si O Hf O O O O O O O Hf Hf O O O Hf Hf O Hf O O O Hf Hf O Hf O O O Hf O O O O O O Hf O O O O Hf O O Hf O Hf Hf O O O O Hf O Hf O O O O O Hf O Hf Hf O Hf Hf O Hf O Hf O O O O Sc Zr O O O O Sc Zr O O O Zr O O O Sc Zr O O Sc", "tags": "1001000100101011101011011101100011011110001100100000001011101111101100002221211212211121211222111111121212112122211111221221121112222212212221221111111111111111111111", "positions_angstrom": [[1.452, 1.407, 10.574], [7.977, 2.748, 7.019], [0.426, 9.484, 7.602], [0.133, 2.534, 12.451], [2.584, 2.646, 5.892], [4.185, 0.449, 6.353], [9.515, 9.741, 5.415], [1.562, 5.682, 10.012], [2.039, 4.202, 7.918], [7.746, 1.691, 8.215], [1.936, 7.692, 17.693], [6.371, 1.012, 7.758], [2.546, 0.642, 9.603], [0.568, 9.525, 5.975], [8.32, 10.495, 13.918], [5.297, 4.995, 9.824], [9.138, 7.772, 10.746], [9.56, 9.828, 8.389], [6.685, 0.171, 10.522], [1.297, 8.131, 5.478], [8.569, 6.363, 10.148], [4.176, 0.801, 9.767], [8.597, 4.931, 5.778], [2.363, 9.63, 10.284], [7.643, 2.337, 9.677], [1.365, 6.487, 11.397], [0.085, 3.268, 6.39], [7.032, 6.993, 14.863], [5.374, 6.006, 11.151], [8.351, 9.051, 7.634], [9.152, 0.88, 8.219], [5.559, 10.349, 7.011], [8.074, 2.352, 15.248], [8.034, 8.274, 11.812], [2.138, 6.81, 7.653], [0.602, 0.03, 12.875], [9.563, 8.999, 9.774], [7.647, 2.271, 12.316], [9.372, 7.889, 14.355], [9.245, 4.48, 8.362], [2.243, 1.184, 8.044], [7.773, 6.522, 7.729], [3.306, 8.86, 11.398], [4.296, 8.852, 14.239], [9.147, 3.828, 6.853], [1.614, 5.299, 5.595], [4.861, 4.76, 12.122], [8.038, 7.598, 5.392], [1.598, 0.23, 5.642], [6.657, 4.666, 8.989], [1.607, 3.85, 6.4], [4.051, 5.562, 8.912], [10.165, 6.702, 6.758], [6.602, 9.758, 5.871], [7.769, 1.381, 10.984], [1.216, 6.734, 6.318], [0.037, 7.407, 11.483], [5.655, 4.854, 13.577], [5.308, 10.086, 9.783], [2.69, 1.112, 6.475], [5.653, 6.16, 14.61], [8.682, 5.034, 13.504], [0.262, 1.064, 11.694], [4.805, 8.9, 10.771], [1.946, 8.061, 16.064], [8.066, 5.465, 8.909], [5.07, 3.699, 10.847], [9.307, 0.786, 11.017], [8.619, 6.443, 6.356], [5.19, 9.317, 8.243], [2.451, 5.576, 8.666], [8.099, 9.102, 6.022], [5.455, 3.9, 21.791], [3.986, 7.401, 23.178], [2.69, 2.154, 23.553], [8.24, 9.447, 16.181], [5.132, 9.15, 23.603], [4.05, 5.533, 19.573], [1.578, 6.819, 15.133], [7.985, 3.902, 21.6], [7.084, 2.107, 19.893], [6.572, 5.65, 22.081], [1.321, 2.153, 22.078], [2.954, 2.894, 14.696], [6.818, 5.708, 19.949], [4.451, 0.367, 18.057], [1.322, 9.152, 22.076], [5.548, 2.121, 18.228], [10.383, 2.15, 23.605], [8.008, 4.013, 19.48], [1.728, 0.421, 17.952], [2.691, 9.155, 23.55], [2.689, 5.656, 23.552], [3.985, 0.4, 23.18], [8.94, 3.138, 13.66], [9.731, 0.675, 18.4], [3.029, 0.453, 19.511], [6.835, 9.132, 19.886], [9.604, 3.513, 18.291], [4.162, 3.635, 17.676], [0.148, 5.348, 18.131], [2.735, 7.402, 21.593], [4.538, 7.445, 17.996], [5.13, 5.65, 23.603], [1.563, 9.128, 19.924], [7.94, 5.653, 23.557], [6.706, 3.907, 18.021], [7.626, 8.679, 13.65], [0.205, 3.903, 21.791], [6.968, 0.508, 17.797], [0.206, 7.403, 21.79], [10.384, 9.152, 23.603], [9.236, 7.402, 23.183], [4.057, 9.128, 19.835], [5.543, 1.933, 16.098], [0.506, 2.04, 17.559], [7.144, 7.24, 17.837], [2.878, 3.838, 19.381], [3.984, 3.9, 23.181], [7.986, 0.402, 21.599], [9.339, 9.154, 19.792], [7.942, 2.154, 23.558], [7.987, 7.401, 21.599], [0.365, 9.344, 18.353], [1.519, 5.678, 19.741], [6.573, 2.152, 22.083], [1.6, 2.184, 19.89], [9.797, 7.522, 18.06], [9.725, 5.781, 16.281], [2.735, 0.402, 21.594], [5.457, 0.402, 21.791], [9.238, 0.401, 23.182], [0.207, 0.402, 21.787], [1.32, 5.654, 22.077], [3.074, 7.361, 19.426], [5.132, 2.151, 23.608], [6.573, 9.152, 22.081], [8.106, 0.26, 19.49], [5.459, 7.401, 21.79], [9.235, 3.901, 23.185], [7.941, 9.154, 23.556], [8.269, 7.386, 19.552], [2.733, 3.902, 21.597], [10.382, 5.652, 23.606], [1.053, 5.474, 12.629], [9.308, 5.621, 19.63], [10.278, 10.253, 14.688], [1.786, 3.56, 13.32], [4.186, 2.213, 19.774], [3.516, 9.434, 12.929], [5.764, 9.604, 14.49], [0.284, 3.969, 14.575], [4.466, 3.536, 15.684], [7.131, 0.704, 15.634], [4.69, 7.286, 13.935], [0.126, 1.373, 15.771], [3.298, 8.854, 15.535], [8.532, 7.497, 16.378], [2.678, 7.394, 11.595], [5.181, 5.476, 15.985], [0.668, 9.107, 16.158], [5.434, 9.15, 18.376], [10.335, 5.964, 14.271], [3.338, 4.54, 12.506], [1.545, 3.887, 17.741], [5.499, 5.655, 18.142]]}, "structure_after_r2SCAN": {"cell_angstrom": [10.5, 10.5, 29.0], "elements": "O O O O O O O O O Si O O Si Si O Si Si Si O O O O O O O Si O O O O O Si O O O O O O O O O O Si Si Si O Si O O O Si O O O Si Si O O Si Si Si O Si O Si Si O O Si O Si Si O Hf O O O O O O O Hf Hf O O O Hf Hf O Hf O O O Hf Hf O Hf O O O Hf O O O O O O Hf O O O O Hf O O Hf O Hf Hf O O O O Hf O Hf O O O O O Hf O Hf Hf O Hf Hf O Hf O Hf O O O O Sc Zr O O O O Sc Zr O O O Zr O O O Sc Zr O O Sc", "tags": "1001000100101011101011011101100011011110001100100000001011101111101100002221211212211121211222111111121212112122211111221221121112222212212221221111111111111111111111", "positions_angstrom": [[1.31, 1.281, 10.551], [7.977, 2.748, 7.019], [0.426, 9.484, 7.602], [-0.044, 2.388, 12.443], [2.584, 2.646, 5.892], [4.185, 0.449, 6.353], [9.515, 9.741, 5.415], [1.464, 5.717, 9.933], [2.039, 4.202, 7.918], [7.746, 1.691, 8.215], [1.535, 7.114, 17.266], [6.371, 1.012, 7.758], [2.445, 0.583, 9.582], [0.568, 9.525, 5.975], [7.881, 10.414, 13.793], [5.282, 4.955, 9.805], [9.097, 7.774, 10.696], [9.56, 9.828, 8.389], [6.545, 0.153, 10.541], [1.297, 8.131, 5.478], [8.605, 6.328, 10.139], [4.066, 0.745, 9.807], [8.597, 4.931, 5.778], [2.268, 9.531, 10.154], [7.573, 2.323, 9.67], [1.243, 6.442, 11.352], [0.085, 3.268, 6.39], [6.758, 6.997, 14.618], [5.282, 5.917, 11.163], [8.351, 9.051, 7.634], [9.152, 0.88, 8.219], [5.559, 10.349, 7.011], [7.638, 2.41, 15.178], [7.852, 8.305, 11.547], [2.138, 6.81, 7.653], [0.328, -0.158, 12.775], [9.65, 8.949, 9.74], [7.51, 2.203, 12.31], [8.957, 8.004, 14.109], [9.245, 4.48, 8.362], [2.243, 1.184, 8.044], [7.773, 6.522, 7.729], [3.158, 8.809, 11.332], [3.996, 8.811, 14.139], [9.147, 3.828, 6.853], [1.614, 5.299, 5.595], [4.688, 4.633, 12.042], [8.038, 7.598, 5.392], [1.598, 0.23, 5.642], [6.657, 4.666, 8.989], [1.607, 3.85, 6.4], [4.051, 5.562, 8.912], [10.165, 6.702, 6.758], [6.602, 9.758, 5.871], [7.639, 1.352, 10.969], [1.216, 6.734, 6.318], [-0.098, 7.37, 11.592], [5.409, 4.774, 13.53], [5.204, 10.046, 9.792], [2.69, 1.112, 6.475], [5.37, 6.178, 14.436], [8.425, 4.906, 13.278], [0.088, 0.946, 11.648], [4.696, 8.848, 10.78], [1.607, 7.879, 15.798], [8.066, 5.465, 8.909], [4.992, 3.623, 10.752], [9.145, 0.707, 10.944], [8.619, 6.443, 6.356], [5.19, 9.317, 8.243], [2.451, 5.576, 8.666], [8.099, 9.102, 6.022], [4.92, 3.954, 21.452], [3.45, 7.455, 22.839], [2.154, 2.208, 23.214], [8.358, 9.659, 16.227], [4.596, 9.204, 23.265], [3.563, 5.567, 19.313], [1.244, 6.892, 14.607], [7.449, 3.956, 21.262], [6.561, 2.174, 19.556], [6.036, 5.704, 21.743], [0.785, 2.207, 21.739], [2.616, 2.862, 14.681], [6.346, 5.767, 19.596], [3.889, 0.449, 17.732], [0.787, 9.206, 21.737], [5.042, 2.149, 17.956], [9.848, 2.204, 23.266], [7.571, 4.08, 19.121], [1.156, 0.57, 17.579], [2.155, 9.209, 23.212], [2.153, 5.71, 23.213], [3.45, 0.454, 22.842], [8.779, 3.042, 13.702], [9.203, 0.945, 18.2], [2.455, 0.502, 19.155], [6.296, 9.178, 19.594], [9.152, 3.682, 17.889], [3.758, 3.703, 17.401], [-0.21, 5.53, 17.846], [2.2, 7.456, 21.255], [4.108, 7.48, 17.78], [4.594, 5.704, 23.265], [0.991, 9.185, 19.462], [7.404, 5.707, 23.218], [6.263, 3.944, 17.684], [7.202, 8.653, 13.318], [-0.33, 3.957, 21.453], [6.41, 0.425, 17.53], [-0.329, 7.457, 21.452], [9.848, 9.206, 23.265], [8.7, 7.456, 22.845], [3.481, 9.196, 19.504], [5.163, 1.918, 15.835], [-0.004, 2.228, 17.198], [6.76, 7.372, 17.48], [2.407, 3.875, 19.082], [3.448, 3.954, 22.843], [7.45, 0.456, 21.26], [8.793, 9.266, 19.454], [7.406, 2.208, 23.22], [7.451, 7.455, 21.26], [-0.283, 9.598, 17.969], [1.033, 5.717, 19.516], [6.037, 2.206, 21.745], [1.068, 2.257, 19.564], [9.432, 7.596, 17.84], [9.42, 5.963, 15.946], [2.199, 0.456, 21.256], [4.922, 0.456, 21.452], [8.702, 0.454, 22.843], [-0.329, 0.456, 21.448], [0.785, 5.708, 21.739], [2.569, 7.364, 19.106], [4.596, 2.205, 23.269], [6.038, 9.206, 21.742], [7.57, 0.329, 19.198], [4.924, 7.455, 21.451], [8.7, 3.955, 22.846], [7.405, 9.208, 23.217], [7.8, 7.454, 19.234], [2.197, 3.956, 21.258], [9.847, 5.706, 23.267], [0.85, 5.328, 12.441], [8.839, 5.701, 19.296], [9.892, 10.14, 14.546], [1.533, 3.507, 13.26], [3.664, 2.246, 19.481], [3.265, 9.466, 12.834], [5.443, 9.56, 14.441], [0.03, 4.055, 14.474], [4.217, 3.587, 15.426], [6.794, 0.709, 15.477], [4.452, 7.291, 13.678], [-0.4, 1.471, 15.382], [3.013, 8.691, 15.428], [8.249, 7.629, 16.129], [2.556, 7.338, 11.558], [4.779, 5.594, 15.791], [0.433, 9.026, 15.977], [4.897, 9.233, 18.095], [9.976, 6.013, 13.922], [3.169, 4.36, 12.389], [1.119, 3.98, 17.439], [5.03, 5.685, 17.899]]}, "run_times": ["melt and quench of 2 cells with the learned potential PET-MAD, 64 runs (166 atoms): 2,042 to 5,586 s each on 4 vCPUs (AMD EPYC, Intel Xeon).", "r²SCAN relaxation, 128 runs (166 atoms): 121 to 901 s each on 16 vCPUs (AMD EPYC, Intel Xeon).", "HSE06 single point, 4 runs (166 atoms): 577 to 1,641 s each on 16 vCPUs (AMD EPYC, Intel Xeon)."]}